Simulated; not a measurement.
{"formula": "W2FeNi6", "space_group": "C2/m", "property": "magnetic ground state among collinear orders", "method": {"name": "r²SCAN", "program": "dft", "known_error": "On metals of V to Ni other than oxides and halides in our tests, it told rightly whether a magnet has a net moment or is an antiferromagnet in 82 of 96, made strong magnets' net moments 14% too large on average, and gave moments to 13 of 22 that have no magnetic order. Its competing phases and elements may have used any of our builds. Put on one zero, their energies agreed within 0.13 meV per atom in nine of ten, but about one magnetic run in fifty ended in another state."}, "notes": ["The moments are spins alone, and a site's is that within a sphere whose radius is about 0.4 of its atom's shortest bond.", "A label such as Ni1 counts that element's sites, in the structure's order.", "The values with spin–orbit coupling rest on a further run, with no atom moved and the spins started along c. All the others leave it out.", "r²SCAN puts the magnetic metals Cr, Fe and Co too low in energy beside many of their compounds, so one that has been made can seem unstable, most of all where that element is among its competing phases.", "Plain r²SCAN's moments in the antiferromagnetic metals that we tested were about right where the measured ones are large, but 1 to 2 μB too high where those are about 2 μB or less. Plain r²SCAN also gives moments, small or large, to many metals that have no magnetic order."], "caution": "Some of these results are doubtful; see the notes after them.", "values": {"magnetic_order": "antiferromagnetic", "kind_of_order_is_decided_in_this_method": true, "net_moment_μB_per_formula_unit": 0.0, "site_moments_μB": {"W": [0.14, -0.14], "Fe": [2.14, -2.14], "Ni1": [0.16, -0.16], "Ni2": [0.05, -0.05], "Ni3": [0.06, -0.06]}, "with_spin_orbit": {"sizes_of_spin_moments_μB": {"Fe": 2.13, "Ni": {"from": 0.05, "to": 0.16}}}, "without_it_on_the_same_k_points": {"sizes_of_spin_moments_μB": {"Fe": 2.13, "Ni": {"from": 0.05, "to": 0.16}}}, "list_of_orders": [{"order": "the ground state's order (spins opposed in none of the Fe–Fe pairs at 3.56 Å, none at 5.70 Å and all at 5.76 Å)", "energy_meV_per_magnetic_atom": -14.2}, {"order": "parallel spins", "energy_meV_per_magnetic_atom": 0}, {"order": "spins opposed in none of the Fe–Fe pairs at 3.56 Å, all at 5.70 Å and none at 5.76 Å", "energy_meV_per_magnetic_atom": 5.9}, {"order": "spins opposed in half of the Fe–Fe pairs at 3.56 Å, 1/4 at 5.70 Å and none at 5.76 Å", "energy_meV_per_magnetic_atom": 8.4}, {"order": "spins opposed in all of the Fe–Fe pairs at 3.56 Å, half at 5.70 Å and none at 5.76 Å", "energy_meV_per_magnetic_atom": 30}]}, "structure": {"cell": {"a": 10.853, "b": 3.558, "c": 5.741, "beta": 108.81}, "sites": [["W", "4i", 0.4389, 0, 0.6761], ["Fe", "2a", 0, 0, 0], ["Ni", "4i", 0.1099, 0, 0.6678], ["Ni", "4i", 0.2238, 0, 0.3317], ["Ni", "4i", 0.3327, 0, 0.0013]], "relaxed_in": "r²SCAN", "starting_structure": "a calculated one from the Alexandria database"}, "ground_state": {"method": "r²SCAN", "program": "dft", "energy_above_hull_meV_per_atom": 145}, "notes_on_the_results": {"notes": ["By their coarse meshes of k-points, the list's energies can be several meV off.", "Spins are parallel out to 5.71 Å, and opposed in all of the Fe–Fe pairs at 5.74 Å and in all at 6.75 Å. The spins form alternating (001) layers, 5.4 Å apart.", "This is the lowest state found from 12 collinear starts. The list's distances and energies, per Fe, are from rougher runs with fewer k-points, on the structure relaxed from parallel spins. With the two compared states relaxed and with the full k-points, this state lies 13.6 meV per Fe below parallel spins. The list leaves out further states, from +14.6 up."]}}